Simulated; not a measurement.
{"formula": "K3CeTa2O9", "space_group": "P-3m1", "property": "magnetic ground state among collinear orders", "method": {"name": "r²SCAN", "program": "dft", "known_error": "On oxides and halides that come out as metals without a U in our tests, it told rightly whether a magnet has a net moment or is an antiferromagnet in 25 of 44, and gave moments to 32 of 38 that have no magnetic order. Its competing phases and elements may have used any of our builds. Put on one zero, their energies agreed within 0.13 meV per atom in nine of ten, but about one magnetic run in fifty ended in another state."}, "notes": ["The moments are spins alone, and a site's is that within a sphere whose radius is about 0.4 of its atom's shortest bond.", "A label such as O1 counts that element's sites, in the structure's order.", "The values with spin–orbit coupling rest on a further run, with no atom moved and the spins started along c. All the others leave it out.", "r²SCAN leaves the 4f electron of trivalent Ce at the Fermi level, which can make an insulator a metal. A partly filled 4f shell has several states in r²SCAN, and a calculation can end in one that is up to 0.1 eV per atom above the lowest.", "Without a U, r²SCAN can turn an insulating oxide or halide with moments into a metal.", "r²SCAN can give a metal moments that are too large, or that the real one lacks, and can choose the wrong order."], "caution": "Some of these results are doubtful; see the notes after them.", "structure": {"cell": {"a": 5.851, "c": 7.225}, "sites": [["K", "1a", 0, 0, 0], ["K", "2d", "1/3", "2/3", 0.3313], ["Ce", "1b", 0, 0, 0.5], ["Ta", "2d", "1/3", "2/3", 0.8414], ["O", "3e", 0.5, 0, 0], ["O", "6i", 0.1763, 0.8237, 0.6854]], "relaxed_in": "r²SCAN", "starting_structure": "a calculated one from the Alexandria database"}, "values": {"magnetic_order": "ferromagnetic", "kind_of_order_is_decided_in_this_method": false, "net_moment_μB_per_formula_unit": 1.0, "magnetisation_T": 0.054, "site_moments_μB": {"Ce": -0.04, "O1": 0.14, "O2": 0.11}, "spin_polarisation_at_fermi_level_percent": -97, "whole_band_gap_of_the_insulating_spin_eV": 2.42, "with_spin_orbit": {"net_spin_moment_μB_per_formula_unit": 1.0}, "without_it_on_the_same_k_points": {"net_spin_moment_μB_per_formula_unit": 1.0}, "list_of_orders": [{"order": "parallel spins", "energy_meV_per_magnetic_atom": 0}, {"order": "no moments", "energy_meV_per_magnetic_atom": 4.5}]}, "ground_state": {"method": "r²SCAN", "program": "dft", "energy_above_hull_meV_per_atom": 79}, "notes_on_the_results": {"notes": ["By their coarse meshes of k-points, the list's energies can be several meV off.", "The polarisation is averaged over about 0.1 eV, and is negative since it favours the minority spin.", "The magnetic order is undecided, since a rougher run with opposed spins, which are slight within the atomic spheres, ended near or below parallel spins and wasn't followed up. The values are for the lowest of the other states.", "No state is clearly lower than this one, of those found from seven collinear starts. The list's distances and energies, per O, are from rougher runs with fewer k-points, on the structure relaxed from parallel spins. With the two compared states relaxed and with the full k-points, the best other state lies 4.0 meV per O higher. One rougher run, whose opposed spins are slight within the atomic spheres, ended 2.5 meV per O above parallel spins, and isn't counted among the other states. So parallel spins may lead by less or not at all.", "The ground state's Fermi level lies about 0.2 eV below a gap of about 2.0 eV, with 1 hole between them for every 15 atoms. It is a half-metal, with its gap in the majority spin."]}}